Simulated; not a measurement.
{"formula": "LaFeF6", "space_group": "Fm-3m", "property": "band gap and magnetic moments under pressure", "method": {"name": "r²SCAN+U (U = 2.5 eV on Fe), from cells of slightly less and more volume with the shape and atoms relaxed, at 0 K", "program": "dft", "known_error": "In our tests of r²SCAN on nine mostly stiff crystals without moments, the gap's dE/d ln V was on average 1.0 eV from the measured one and its dE/dP 7 meV per GPa, though a soft crystal's error per GPa can be many times that, and those tests say nothing of a magnet's slopes."}, "notes": ["The remaining notes are on the crystal's structure and ground state.", "In our tests on five chlorides and bromides, the gap in r²SCAN with a U was up to 1.5 eV too narrow. We have tested no fluoride, whose gap may be several eV too narrow.", "r²SCAN+U can choose the wrong magnetic order, or give one to a crystal that really has none."], "caution": "Some of these results are doubtful; see the notes after them.", "structure": {"cell": {"a": 8.541}, "sites": [["La", "4a", 0, 0, 0], ["Fe", "4b", 0.5, 0.5, 0.5], ["F", "24e", 0.2731, 0, 0]], "relaxed_in": "r²SCAN+U (U = 2.5 eV on Fe)", "starting_structure": "a calculated one from the Alexandria database"}, "values": {"gap_slope_with_pressure_meV_per_GPa": -6.5, "gap_slope_with_log_volume_eV": 0.53, "least_direct_gap_slope_with_log_volume_eV": 0.52, "log_moment_slope_with_log_volume": 0.02, "hydrostatic_bulk_modulus_GPa": 80.8}, "ground_state": {"method": "r²SCAN+U", "program": "dft", "energy_above_hull_meV_per_atom": 99, "band_gap_eV": 4.16, "magnetic_order": "antiferromagnetic"}, "notes_on_the_results": {"notes": ["With 2% less and more volume (steps of 0.02 in ln V), and the shape and atoms relaxed, in the same magnetic order, the pressure changes by +1.69 and −1.54 GPa, which is a bulk modulus of 80.8 GPa.", "The r²SCAN+U gap changes by −13 meV when squeezed and by +8 meV when stretched, so dE/d ln V is 0.53 eV and dE/dP is −6.5 meV per GPa. The two sides differ, so that slope is rough.", "The gap stays direct, so the least direct gap has nearly the same slope.", "The integral of the spin density's size, which is 0.63 μB per atom, changes by −0.03% when squeezed and by +0.03% when stretched, so d ln m/d ln V is 0.02.", "Its elastic constants didn't settle whether the structure is mechanically stable, and these results are for it with its symmetry kept.", "A slope of under 1 eV in the volume is within the method's error, so even its sign is unsure."]}, "run_times": {"this_property": ["r²SCAN+U relaxation in a fixed cell, 5 runs (16 atoms, 108 k-points, spin-polarised): from 8 s (1 step) to 13 s (3 steps) on 16 vCPUs (AMD EPYC), summing to 52 s.", "r²SCAN+U single point with band energies, 3 runs (16 atoms, 108 k-points, bands at 21 k-points, spin-polarised): 8 to 10 s each on 16 vCPUs (AMD EPYC), summing to 27 s.", "Together these used 21 vCPU-minutes."]}}